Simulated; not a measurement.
{"formula": "ZnTi(SO4)3", "space_group": "R3c", "property": "large polarons", "method": {"name": "r²SCAN, by Fröhlich's model and Feynman's solution of it, from the band masses, the Born charges and the vibrations at Γ", "program": "dft", "known_error": "In our tests on six simple semiconductors and halides, the electrons' coupling lay within 20% of the value that follows from measurements in five (listed by Devreese, arXiv:cond-mat/0004497) and was half of it in CuCl (whose measured phonon we took from memory), and holes, edges of d or f bands and compounds of Pb, Bi or Po weren't tested."}, "notes": ["Masses are in electron masses, at the polar phonons' energy from each band edge, and α is the Fröhlich coupling. The model leaves out short-range forces, which can trap a carrier whatever its α.", "Here k is in the reciprocal vectors of the cell that is given.", "The remaining notes are on the crystal's structure and ground state.", "The gap in r²SCAN is typically 20 to 30% too narrow, by our tests."], "caution": "The crystal's structure or ground state is in some doubt; see the notes after the results.", "structure": {"cell": {"a": 8.233, "c": 23.544}, "sites": [["Zn", "6a", 0, 0, 0.0058], ["Ti", "6a", 0, 0, 0.2018], ["S", "18b", -0.0035, 0.2861, 0.1033], ["O", "18b", 0.0785, 0.2272, 0.0591], ["O", "18b", 0.0653, 0.2146, 0.7492], ["O", "18b", 0.1208, 0.4772, 0.1209], ["O", "18b", 0.1785, 0.4498, 0.8199]], "relaxed_in": "r²SCAN", "starting_structure": "a calculated one from the Materials Project"}, "values": {"electron_frohlich_coupling": 6.92, "electron_polaron_binding_meV": null, "electron_polaron_mass_m_e": null, "hole_frohlich_coupling": 14.1, "hole_polaron_binding_meV": null, "hole_polaron_mass_m_e": null, "mean_longitudinal_polar_phonon_meV": 79}, "ground_state": {"method": "r²SCAN", "program": "dft", "energy_above_hull_meV_per_atom": 0, "magnetic_order": "none"}, "notes_on_the_results": {"notes": ["ε∞ is 3.16 and ε₀ is 13.2, and 1/ε∞ − 1/ε₀, as a mean over directions, is 0.240. The longitudinal polar modes that screen most lie between 52 and 162 meV. One mean stands for them only roughly.", "Electrons, at the zone-boundary point k = (0, 0.5, 1): the conductivity mass is 5.5, and α uses ⟨√m⟩² = 4.5. Summed over the polar modes, α is 6.92, and with a mean phonon of 79 meV the length √(ħ/2mω) is 3.3 Å. The polaron is bound by 633 meV, and its mass is 130. With the band's anisotropy, the coupling adds to the polaron's mass, to first order, as α = 8.67 would in a round band. By direction and band, the masses run from about 2.3 to 23 or more, so one mass stands for them only roughly. The polaron's binding and mass count as no value, since so strongly coupled a carrier may well trap itself and hop, which a large polaron's model doesn't describe. Many carriers would lie further from the edge than the band was followed, so the conductivity mass and the polaron's mass are rough.", "Holes, at a point near k = (0.43, 0, 0.47): the conductivity mass is 35, and α uses ⟨√m⟩² = 18, over 2 bands. Summed over the polar modes, α is 14.06, and with a mean phonon of 79 meV the length √(ħ/2mω) is 1.6 Å. The polaron is bound by 1880 meV, and its mass is 24000. With the band's anisotropy, the coupling adds to the polaron's mass, to first order, as α = 15.71 would in a round band. The bands' mixing, which is left out, would make the polaron heavier. By direction and band, the masses run from about 8.6 to 72 or more, so one mass stands for them only roughly. The polaron's binding and mass count as no value, since so strongly coupled a carrier may well trap itself and hop, which a large polaron's model doesn't describe.", "Each band within 0.12 eV of an edge is calculated out to 0.4 Å⁻¹ from it, and interpolated smoothly between the calculated directions. The conductivity mass is from the carriers' mean squared speed in those bands, by Boltzmann's weights. Their kT is set to two fifths of the phonons' energy, so that a parabolic band's current would be carried at that energy.", "For the coupling and the range of masses, a band is taken as a parabola in each direction, which understates α and the polaron's mass where it flattens further out. Where it doesn't reach the phonons' energy, the parabola is fitted where it comes nearest to that, and is rough. In the coupling, a split-off band counts by its Boltzmann factor at 300 K, or is left out if it's over 0.04 eV away and flat in some direction. A polaron's mass is the conductivity mass times the factor that Feynman's whole solution gives for the ellipsoid that best fits its band.", "The remaining notes are on the crystal's structure and ground state.", "The crystal's relaxation moved far from the starting structure."]}, "run_times": {"this_property": ["r²SCAN DFPT Γ-point phonons, permittivity and Born charges with their ground state (34 atoms, 50 k-points, further k-points of its own for the field's response): 4.0 min on 16 vCPUs (Intel Xeon).", "r²SCAN single point with band energies, 2 runs (34 atoms, 25 k-points): 74 s (bands at 98 k-points) and 2.2 min (bands at 197 k-points) on 16 vCPUs (Intel Xeon).", "Together these used 2.0 vCPU-hours."]}}